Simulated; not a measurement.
{"formula": "LaMg3In4", "space_group": "P4/mmm", "property": "plasma frequency and Fermi velocity", "method": {"name": "r²SCAN", "program": "The DFT code and BoltzTraP2 26.3.1", "known_error": "In our tests on 28 metals, its plasma frequencies missed the measured ones by 13% in the median and were mostly too high, most of all in the magnets Fe and FeSn, at 1.7 and 2.6 times the measured."}, "notes": ["BoltzTraP2 interpolated the bands from 12544 irreducible k-points. The sums over the Fermi surface are at 300 K, without spin–orbit coupling. The plasma frequency is Drude's, unscreened. All electrons are taken to have one mean free path λ, which isn't calculated. Correlations that make electrons heavier are left out."], "values": {"plasma_frequency_eV": 4.69, "rms_fermi_velocity_1e5_m_per_s": 7.52, "resistivity_times_mean_free_path_1e-16_ohm_m2": 17.8, "lowest_plasma_frequency_eV": 4.63, "highest_plasma_frequency_eV": 4.72, "resistivity_times_mean_free_path_along_best_axis_1e-16_ohm_m2": 17.4, "resistivity_times_mean_free_path_along_worst_axis_1e-16_ohm_m2": 18.0}, "structure": {"cell": {"a": 4.86, "c": 8.385}, "sites": [["La", "1a", 0, 0, 0], ["Mg", "1b", 0, 0, 0.5], ["Mg", "1c", 0.5, 0.5, 0], ["Mg", "1d", 0.5, 0.5, 0.5], ["In", "4i", 0, 0.5, 0.272]], "relaxed_in": "r²SCAN", "starting_structure": "a calculated one from the Alexandria database"}, "ground_state": {"method": "r²SCAN", "program": "dft", "energy_above_hull_meV_per_atom": 51, "magnetic_order": "none"}, "notes_on_the_results": {"notes": ["The plasma frequency is 4.72 eV in the ab plane and 4.63 along c, with a root mean square of 4.69. On their own k-mesh, these sums have 0.37 states per eV and atom at the Fermi level.", "The resistivity times λ is 18.0 × 10⁻¹⁶ Ω m² in the ab plane and 17.4 along c, with a harmonic mean of 17.8."]}, "run_times": {"this_property": ["r²SCAN single point with band energies, 2 runs (8 atoms, 216 k-points): 13 s (bands at 50 k-points) and 19 s (bands at 108 k-points) on 4 vCPUs (AMD EPYC).", "r²SCAN single point with band energies, 16 runs (8 atoms, 216 k-points): from 8 s (bands at 320 k-points) to 47 s (bands at 2,509 k-points) on 16 vCPUs (AMD EPYC), summing to 6.8 min.", "BoltzTraP2, band interpolation and Boltzmann transport, 5 runs (8 atoms, 6 bands): from 5 s (50 irreducible k-points) to 28 s (1,680 irreducible k-points) on 4 vCPUs (AMD EPYC), summing to 58 s.", "BoltzTraP2, band interpolation and Boltzmann transport, 2 runs (8 atoms, 6 bands): 94 s (4,610 irreducible k-points) and 13 min (12,544 irreducible k-points) on 32 vCPUs (Intel Xeon).", "Together these used 9.7 vCPU-hours."]}}